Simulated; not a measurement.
{"formula": "BaNiZrS3", "space_group": "Cmcm", "property": "band gap", "method": {"name": "HSE06, without phonons or spin–orbit coupling, but for the values that name the coupling", "program": "dft", "known_error": "In our tests on eight compounds of Cr, Fe, Co or Ni without moments, HSE06's gap was always wider than the measured one, by 0.5 to 2.3 eV, about as much as it lay above plain r²SCAN's."}, "notes": ["The change that spin–orbit coupling makes to the gap is from HSE06 made self-consistent with it."], "caution": "The crystal's structure or ground state is in some doubt; see the notes after the results.", "structure": {"cell": {"a": 3.79, "b": 13.561, "c": 9.655}, "sites": [["Ba", "4c", 0, 0.2592, 0.25], ["Ni", "4c", 0, 0.5313, 0.25], ["Zr", "4a", 0, 0, 0], ["S", "4c", 0, 0.938, 0.25], ["S", "8f", 0, 0.3723, 0.5588]], "relaxed_in": "r²SCAN", "starting_structure": "a calculated one from the Alexandria database"}, "values": {"band_gap_eV": 0.31, "gap_type": "direct", "valence_top_at": "Γ", "conduction_bottom_at": "Γ", "least_direct_gap_eV": 0.31, "band_gap_with_spin_orbit_eV": 0.31, "least_direct_gap_with_spin_orbit_eV": 0.31}, "ground_state": {"method": "r²SCAN", "program": "dft", "energy_above_hull_meV_per_atom": 17, "band_gap_eV": 0.0, "magnetic_order": "none"}, "notes_on_the_results": {"notes": ["The remaining notes are on the crystal's structure and ground state.", "The ground state's bands, in r²SCAN, touch or overlap only slightly, and that functional can close a real gap."]}, "run_times": {"this_property": ["HSE06 single point with band energies, 6 runs (12 atoms): from 14 s (24 k-points, bands at 4 k-points) to 40 s (81 k-points, bands at 10 k-points) on 16 vCPUs (AMD EPYC), summing to 3.0 min.", "HSE06 single point, 3 runs (12 atoms): from 50 s (24 k-points) to 93 s (81 k-points) on 16 vCPUs (AMD EPYC), summing to 3.2 min.", "r²SCAN+SOC single point with band energies (12 atoms, 120 k-points, with a search for the band edges over many further k-points): 53 s on 16 vCPUs (AMD EPYC).", "HSE06+SOC single point with band energies, 2 runs (12 atoms, 48 k-points): 2.4 min (bands at 2 k-points) and 2.6 min (bands at 4 k-points) on 32 vCPUs (AMD EPYC).", "Together these used 4.6 vCPU-hours."]}}